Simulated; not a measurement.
{"formula": "Bi3In4S10", "space_group": "P-1", "property": "point defect", "of": {"defect": "interstitial H"}, "method": {"name": "HSE06 supercell at one k-point, with the atoms held where r²SCAN left them after a search in PBEsol, and corrected for its size", "program": "VASP 6.6.1, with our DFT code for the band gap and the permittivities, and pydefect 0.10.1 for the correction", "known_error": "Hydrogen's levels were 0.09 eV from measured ones on average in eight semiconductors."}, "notes": ["Charges from +1 to −1 were calculated, in a supercell of 136 atoms whose images lie 14.0 Å apart. There, at one mean-value k-point, away from Γ, VASP relaxed 13 defect structures with PBEsol, and then, with r²SCAN, the best at each charge that the defect held. A relaxation stops, often at its first step in the second functional, once it is predicted to gain under 4 meV more in the first or 8 meV in the second, and that gain is counted. One that runs out of steps may have up to 50 meV left. The size correction (after Kumagai and Oba) uses a static permittivity of 32 to 62 by axis.", "Only its likeliest places were calculated, so a lower one may have been missed. Only the nearest neighbours are listed, so longer bonds may be left out.", "The remaining notes are on the crystal's structure and ground state.", "Without spin–orbit coupling, the gap in r²SCAN of a compound of Pb, Bi or Po can be far wider than the real one, as it is in PbTe and Bi₂Te₃.", "With spin–orbit coupling a gap in r²SCAN is usually too narrow, so it needn't be nearer the real one than the gap without."], "caution": "The crystal's structure or ground state is in some doubt; see the notes after the results.", "values": {"host_band_gap_eV": 1.58, "stable_charges": [1, -1], "transition_levels": [{"charges": "+1/-1", "above_valence_band_eV": 1.37, "below_conduction_band_eV": 0.2}]}, "structure": {"cell": {"a": 7.705, "b": 11.677, "c": 17.923, "alpha": 82.18, "beta": 89.96, "gamma": 89.96}, "sites": [["Bi", "2i", 0.0764, 0.247, 0.1163], ["Bi", "2i", 0.1242, 0.4443, 0.8117], ["Bi", "2i", 0.1271, 0.3099, 0.3659], ["Bi", "2i", 0.3276, 0.751, 0.8837], ["Bi", "2i", 0.3748, 0.5397, 0.1894], ["Bi", "2i", 0.3763, 0.6893, 0.6342], ["In", "2i", 0.1254, 0.0892, 0.7618], ["In", "2i", 0.125, 0.4026, 0.5798], ["In", "2i", 0.1248, 0.957, 0.4153], ["In", "2i", 0.1286, 0.8754, 0.0598], ["In", "2i", 0.3745, 0.0435, 0.5842], ["In", "2i", 0.375, 0.5993, 0.4199], ["In", "2i", 0.3759, 0.9161, 0.2372], ["In", "2i", 0.3786, 0.1277, 0.9457], ["S", "2i", 0.1198, 0.2622, 0.9715], ["S", "2i", 0.1198, 0.4789, 0.1022], ["S", "2i", 0.1225, 0.0453, 0.2725], ["S", "2i", 0.1244, 0.6678, 0.7405], ["S", "2i", 0.1252, 0.1859, 0.6188], ["S", "2i", 0.125, 0.6173, 0.5235], ["S", "2i", 0.1253, 0.8974, 0.5603], ["S", "2i", 0.1249, 0.9797, 0.9133], ["S", "2i", 0.1261, 0.7807, 0.1971], ["S", "2i", 0.1268, 0.543, 0.3305], ["S", "2i", 0.3686, 0.5193, 0.8976], ["S", "2i", 0.3702, 0.7327, 0.0278], ["S", "2i", 0.3723, 0.9556, 0.7275], ["S", "2i", 0.3753, 0.1028, 0.4391], ["S", "2i", 0.3747, 0.2196, 0.8069], ["S", "2i", 0.3753, 0.3836, 0.4767], ["S", "2i", 0.3765, 0.0178, 0.0863], ["S", "2i", 0.3756, 0.3215, 0.257], ["S", "2i", 0.3763, 0.4563, 0.67], ["S", "2i", 0.3756, 0.8163, 0.3804]], "relaxed_in": "r²SCAN", "starting_structure": "a calculated one from the Materials Project"}, "ground_state": {"method": "r²SCAN", "program": "our DFT code", "energy_above_hull_meV_per_atom": 9, "magnetic_order": "none"}, "notes_on_the_results": {"notes": ["VASP then ran HSE06 on three of the defect's structures and on the perfect cell, with the atoms held. Those are the states that were stable in r²SCAN or might become so, and the hybrid hasn't tested any other charge. The valence-band top is the perfect cell's highest level, moved by r²SCAN's step from its k-point to the true top, and the gap of 1.6 eV is HSE06's by our DFT code. These values leave out spin–orbit coupling, which narrows the ground state's gap by 0.28 eV.", "As the Fermi level rises through the gap, the defect's charge goes from +1 to −1. (+1/−1) lies 1.37 eV above the valence-band top and 0.20 eV below the conduction-band bottom. It takes more than one electron at once (negative U), and there the charge 0 lies 0.20 eV higher by a hydrogen-like estimate.", "Counting from the valence-band top, the study from r²SCAN's energies, in the same gap, has (+1/−1) at 1.31 eV.", "At a charge of +1, it has 1 S at 1.35 Å. At a charge of −1, it has 2 Bi at 2.11 Å.", "The remaining notes are on the crystal's structure and ground state.", "The crystal's relaxation began in space group P1 with 68 atoms in the primitive cell, and ended within 0.03 Å of the higher symmetry of space group P-1.", "The ground state's band edges weren't searched for again with spin–orbit coupling, so its gap with that may be too wide."]}, "run_times": {"this_property": ["Our DFT code, r²SCAN single point, 2 runs (68 atoms): 26 s (8 k-points) and 80 s (30 k-points) on 16 vCPUs (Intel Xeon).", "Our DFT code, HSE06 single point with band energies (68 atoms, 4 k-points, bands at 3 k-points): 3.8 h on 32 vCPUs (Intel Xeon).", "Our DFT code, r²SCAN single point with band energies (68 atoms, 18 k-points, bands at 4 k-points): 94 s on 16 vCPUs (Intel Xeon).", "Our DFT code, r²SCAN DFPT Γ-point phonons, permittivity and Born charges with their ground state (68 atoms, 12 k-points, further k-points of its own for the field's response): 79 min on 16 vCPUs (Intel Xeon).", "pydefect, finite-size charge corrections, 18 runs: 2 to 3 s each on 4 vCPUs, summing to 39 s.", "Its runs, timed or not, include those on the perfect crystal, and the semilocal search for the defect's structures."]}}